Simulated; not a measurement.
{"formula": "CuMg14FeO16", "space_group": "Pmmm", "property": "band gap", "method": {"name": "HSE06, without phonons or spin–orbit coupling", "program": "dft", "known_error": "In our tests HSE06 and r²SCAN disagreed on which magnets are half-metals, as on Co₂MnSi and Co₂FeSi, and we have no test of one spin's gap against measurement."}, "notes": ["HSE06 exaggerates a metal's splitting of the spins, and can make a half-metal of one that really has no such gap, or no moments.", "The calculation keeps the crystal's symmetry, so it could miss a gap that needs orbitals or charges to order, or atoms to pair.", "The remaining notes are on the crystal's structure and ground state.", "r²SCAN binds monovalent Cu in oxides too weakly against divalent Cu and the metal, by about 0.1 eV for each Cu atom in our test against measurement. So it makes Cu₂O unstable against CuO and Cu, though the real one is stable.", "r²SCAN+U can choose the wrong magnetic order, or give one to a crystal that really has none."], "caution": "Some of these results are doubtful; see the notes after them.", "structure": {"cell": {"a": 4.201, "b": 8.446, "c": 8.447}, "sites": [["Cu", "1a", 0, 0, 0], ["Mg", "1e", 0, 0.5, 0], ["Mg", "1g", 0, 0.5, 0.5], ["Mg", "2o", 0.5, 0.2488, 0], ["Mg", "2p", 0.5, 0.2511, 0.5], ["Mg", "2s", 0.5, 0, 0.2473], ["Mg", "2t", 0.5, 0.5, 0.2494], ["Mg", "4u", 0, 0.2503, 0.2485], ["Fe", "1c", 0, 0, 0.5], ["O", "1b", 0.5, 0, 0], ["O", "1d", 0.5, 0, 0.5], ["O", "1f", 0.5, 0.5, 0], ["O", "1h", 0.5, 0.5, 0.5], ["O", "2m", 0, 0.2543, 0], ["O", "2n", 0, 0.2553, 0.5], ["O", "2q", 0, 0, 0.2611], ["O", "2r", 0, 0.5, 0.2498], ["O", "4v", 0.5, 0.2487, 0.2499]], "relaxed_in": "r²SCAN+U (U = 2.5 eV on Fe)", "starting_structure": "a calculated one from the Materials Project"}, "values": {"band_gap_eV": 0.0, "gap_of_one_spin_eV": 3.98, "sizes_of_the_largest_moments_within_atomic_spheres_μB": {"Fe": 3.67, "Cu": 0.48, "O": 0.13}}, "ground_state": {"method": "r²SCAN+U", "program": "dft", "energy_above_hull_meV_per_atom": 35, "band_gap_eV": 0.0, "magnetic_order": "ferrimagnetic", "kind_of_order_is_decided_in_this_method": false}, "notes_on_the_results": {"notes": ["It is a half-metal in HSE06: the majority spin has a gap of 3.98 eV, with the Fermi level about 1.1 eV above the gap's lower edge.", "The moments change markedly in HSE06: one on Cu is 0.48 μB and has turned over, against 0.45 μB in r²SCAN+U.", "In r²SCAN+U it isn't a half-metal.", "HSE06's run for the gap ends with other moments than the ground state's: the net moment per formula unit goes from 3.62 to 5.00 μB.", "The remaining notes are on the crystal's structure and ground state.", "The magnetic order is undecided, since the lowest states are too close to rank with confidence.", "The ground state's Fermi level lies about 0.8 eV below a gap of about 1.4 eV, with 1 hole between them for every 32 atoms.", "The crystal comes out as a metal with its U, which suits insulators: a U favours moments, and an order of charges or orbitals that would open a gap can be missed."]}, "run_times": {"this_property": ["HSE06 single point with band energies, 2 runs (32 atoms, 72 k-points, bands at 5 k-points, spin-polarised): 94 s to 1.8 min each on 32 vCPUs (AMD EPYC).", "PBEsol+U single point, 2 runs (32 atoms, 8 k-points, spin-polarised): 12 to 17 s each on 4 vCPUs (AMD EPYC).", "PBEsol+U search for the lowest filling of the orbitals (32 atoms, 8 k-points, spin-polarised, light settings): 55 s on 4 vCPUs (AMD EPYC).", "Together these used 1.9 vCPU-hours."]}}